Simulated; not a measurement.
{"formula": "TmCd", "space_group": "Pm-3m", "property": "relaxed structure and ground state", "method": {"name": "revPBE+D3", "program": "our DFT code", "in_general": "The crystal is relaxed with density functional theory in our DFT code, a plane-wave PAW code, using revPBE+D3, with spin. That is revPBE, a GGA functional, with the D3(BJ) correction for dispersion forces. DFT starts from a learned potential's guess (PET-MAD or PET-OMat) where that lies near the starting structure, and from the starting structure too where the guess goes far. A few collinear magnetic orders are tried wherever a moment survives, and the relaxation keeps the starting symmetry unless such an order lowers it. All this is at 0 K, for perfectly ordered crystals, without zero-point energy, spin–orbit coupling or a Hubbard U.", "caveats": ["Holding 4f in the core can leave false steps in formation energy against La and Lu, which keep it in the valence. We haven't measured them in revPBE+D3. A frozen 4f shell overstates the lanthanides' contraction. In our r²SCAN tests against measured cells, insulators' volumes were typically 2% too large with Pr or Nd and 1 to 2% too small with Dy to Tm, against 0.5% too large with Y, La or Lu.", "Our PAW files hold the 4f electrons of Tm in the core, as those of a trivalent ion, so its 4f moments and levels are left out unless a method treats that shell by name."]}, "notes": ["Tm is calculated as trivalent, with its 4f electrons held in the core, so their moment and levels are left out. Its PAW file is pslibrary's, regenerated by Quantum ESPRESSO 7.5's atomic code with an added f projector that was set by agreement with VASP.", "Holding 4f in the core can leave false steps in formation energy against La and Lu, which keep it in the valence. We haven't measured them in revPBE+D3. A frozen 4f shell overstates the lanthanides' contraction. In our r²SCAN tests against measured cells, insulators' volumes were typically 2% too large with Pr or Nd and 1 to 2% too small with Dy to Tm, against 0.5% too large with Y, La or Lu."], "values": {"volume_Å3_per_atom": 24.04, "density_g_per_cm3": 9.72, "formation_energy_eV_per_atom": -0.315, "band_gap_eV": 0.0, "magnetic_order_without_4f_moments": "none"}, "structure": {"cell": {"a": 3.636}, "sites": [["Tm", "1a", 0, 0, 0], ["Cd", "1b", 0.5, 0.5, 0.5]], "relaxed_in": "revPBE+D3", "starting_structure": "a measured one from the Crystallography Open Database", "before_relaxation": {"space_group": "Pm-3m", "cell": {"a": 3.645}, "sites": [["Tm", "1a", 0, 0, 0], ["Cd", "1b", 0.5, 0.5, 0.5]]}}, "measured": ["Measured at an unlisted temperature: a = 3.645 Å (Dopovidi Akademii Nauk Ukrains'koi RSR, page 1025, 1966; COD 1524774). The relaxed volume is 0.7% smaller."], "notes_on_the_results": {"notes": ["Relaxed TmCd: space group Pm-3m, 2 atoms in the primitive cell, 24.04 Å³ per atom, 9.72 g/cm³", "Neighbours: Tm has 8 Cd at 3.15 Å and 6 Tm at 3.64 Å. Cd has 8 Tm at 3.15 Å and 6 Cd at 3.64 Å.", "Formation energy: −0.315 eV per atom, from hcp Tm (space group P6_3/mmc) and hcp Cd (space group P6_3/mmc).", "Magnetism: no moments. No lower state came from starting with parallel or opposed spins. Tm's 4f moment is left out, since its 4f electrons are held in the core.", "Band gap (revPBE+D3): none, so it is a metal. The density of states at the Fermi level, averaged over about 0.1 eV, is 0.87 per eV per atom."]}, "run_times": {"this_calculation": ["The learned potential PET-OMat, first guess at the structure, which DFT may not use (2 atoms): 10 s on 4 vCPUs (Intel Xeon).", "Our DFT code, revPBE+D3 single point, 11 runs: from 2 s (2 atoms, 1,024 k-points, spin-polarised, light settings) to 8 s (4 atoms, 512 k-points, spin-polarised, light settings) on 4 vCPUs, summing to 39 s.", "Our DFT code, revPBE+D3 relaxation, 2 runs (2 atoms): 11 s (4,394 k-points, 4 steps) and 12 s (2,048 k-points, 7 steps) on 4 vCPUs (Intel Xeon).", "Our DFT code, revPBE+D3 single point with band energies (2 atoms, 11×11×11 k-mesh, bands at 176 k-points): 2 s on 4 vCPUs (Intel Xeon).", "s-dftd3, D3 dispersion energies at several volumes (2 atoms): 1 s on 4 vCPUs (Intel Xeon).", "Together these used 5.0 vCPU-minutes."]}}